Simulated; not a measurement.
{"material": "amorphous SiO₂/largely crystalline HfO₂ with an oxide layer of 75% V and 25% Ti", "family": "dipole layers between amorphous silica and largely crystalline hafnia", "design": {"dopant": "V", "codopant": "Ti", "share": 25}, "added_cations_1e14_per_cm2": {"Ti": 1.81, "V": 5.44}, "method": "Learned potentials made this structure. NEP89 quenched the two films, and PET-MAD relaxed them, and then, with every mass set to 25 u, melted the middle of the stack at 5000 K, held it at 3200 K for 4.5 ps, cooled it to 1400 K in 9 ps and then to 100 K, and relaxed it. r²SCAN at 500 eV (PAW, Γ point, dipole correction) then relaxed it for up to 12 steps, towards 0.12 eV/Å. Atoms tagged 0 stayed where the potentials put them, and those tagged 2 moved as one body. The undoped stacks' and crystalline oxides' values were calculated beforehand in the DFT code, with the same PAW files. A threshold shift is the vacuum step of a blank, which is the same stack with a layer of HfO₂, less this stack's.", "check_against_measurements": "This method missed its check: for six elements, differences between mean shifts were 0.32 V off, where 0.25 was allowed and predicting no change gives 0.44. That supports a large change's direction, and not its size. The other quantities are unchecked. Measured with Ti alone, in other stacks: about +0.25 V for 1 nm of its oxide (Maeng et al., Applied Physics Letters 96, 082905, 2010). No measured shift was compared for V.", "limits": "There is no silicon channel, gate metal or fixed charge, and the layer was put at the interface by hand. The potentials have no explicit long-range electrostatics. PET-MAD's energies favour large dipoles more than r²SCAN's do, so it probably exaggerates differences between layers. The slab's free faces can set its gap. The melt's height is fixed by an assumed volume for each oxide, which the added thickness mostly repeats.", "note": "This is one small glass. Its step scatters from glass to glass by 0.6 to 1.2 V, depending on the layer, so only the mean of many is a prediction. A state's shares are as the DFT code divides it among the atoms, and another division would give other shares.", "zero_of_the_shifts": "The blank only adds HfO₂ to HfO₂, which should shift nothing, yet its vacuum step lies 0.26 ± 0.05 V from that of the stack with no layer, for an unknown cause. So the zero of these shifts is unsure by about that much, and those from the blank were mostly more negative than the measured ones. This layer's mean shift is negative from the blank and positive from the stack with no layer, so the calculation doesn't show which way it moves a threshold.", "threshold_shift_of_all_cells_V": {"mean": -0.222, "standard_error": 0.061, "cells": 125, "mean_from_the_stack_with_no_layer": 0.061}, "r2SCAN": {"vacuum_step_hafnia_less_silica_eV": -0.452, "slab_gap_eV": 1.872, "highest_filled_state_shares": {"Si": 0.0, "O": 0.95, "Hf": 0.05, "Ti": 0.0, "V": 0.0}, "lowest_empty_state_shares": {"Si": 0.02, "O": 0.26, "Hf": 0.0, "Ti": 0.0, "V": 0.72}, "threshold_shift_V": -0.814, "largest_force_left_eV_per_angstrom": 0.096, "dopants": {"Ti": {"effective_coordination_number": 3.84, "oxygen_bond_angstrom": 1.829, "share_of_its_oxygens_on_Si": 0.38, "share_of_its_oxygens_on_Hf": 0.38}, "V": {"effective_coordination_number": 4.1, "oxygen_bond_angstrom": 1.734, "share_of_its_oxygens_on_Si": 0.33, "share_of_its_oxygens_on_Hf": 0.46}}, "Si_O_Si_bridges": 41, "oxygens_on_one_Si": 14, "O_O_bonds": 0}, "structure_from_the_learned_potentials": {"cell_angstrom": [10.5, 10.5, 30.0], "elements": "Si O Si O O O O O O Si O O Si O O O Si O O O Si O O O Si O O O O O Si O Si Si Si Si Si Si O O O O O Si Si O O O Si O O Si O Si Si O O Si O Si O O O O Si O O O O O Si O O O O Hf O O O O Hf O O Hf O Hf Hf O O O O O Hf O Hf O Hf O Hf Hf Hf O Hf O Hf O Hf O Hf O O Hf O O Hf O Hf O O O O O O Hf Hf Hf Hf O O O O Hf O O O O O O O O O Hf O O O O O O Ti O O O V V Ti O O O V V O O V O V O O O O O O", "tags": "110101100111101110000000111110101111000111001001001010011001101110010001122221121222121211112112111212122211222112112211121112211222222211112212111111111111111111111111111", "positions_angstrom": [[7.917, 4.275, 9.578], [3.244, 0.138, 16.373], [9.562, 9.841, 6.6], [10.092, 9.272, 14.406], [8.583, 8.67, 5.992], [4.456, 7.85, 16.899], [9.521, 2.484, 11.655], [3.155, 3.699, 8.155], [9.185, 4.072, 5.895], [0.066, 4.803, 13.525], [9.215, 1.399, 13.993], [3.949, 10.189, 10.111], [6.927, 7.36, 9.664], [2.905, 9.26, 7.888], [2.846, 7.812, 10.185], [2.623, 0.468, 12.152], [2.784, 9.287, 9.499], [1.441, 1.63, 7.591], [7.373, 2.01, 6.074], [2.531, 6.176, 7.605], [7.741, 3.559, 6.526], [5.068, 5.57, 7.885], [2.299, 7.861, 5.664], [6.284, 1.317, 8.346], [8.694, 2.657, 13.067], [1.163, 2.964, 9.896], [10.437, 0.025, 12.156], [0.11, 6.414, 13.781], [4.655, 1.665, 13.111], [8.574, 0.166, 7.617], [7.096, 9.724, 11.578], [7.752, 3.458, 8.182], [4.043, 6.853, 10.619], [6.464, 1.717, 9.921], [0.305, 4.346, 16.297], [5.642, 2.739, 13.831], [7.122, 0.737, 7.09], [2.515, 6.272, 5.987], [0.587, 4.054, 7.61], [6.807, 5.215, 16.787], [9.384, 5.183, 16.136], [3.614, 5.41, 10.031], [2.121, 0.061, 5.686], [1.067, 1.28, 6.022], [9.429, 10.393, 13.413], [4.037, 5.784, 5.51], [10.129, 0.573, 5.687], [1.377, 9.802, 10.153], [3.575, 5.255, 8.439], [0.416, 9.106, 7.112], [4.989, 1.822, 10.622], [7.108, 8.424, 6.691], [7.365, 5.796, 9.708], [5.492, 5.781, 6.324], [1.964, 9.177, 6.561], [5.336, 7.44, 9.879], [5.526, 9.839, 12.087], [1.657, 3.068, 8.327], [7.347, 8.009, 8.25], [0.004, 3.547, 10.89], [7.497, 8.32, 10.851], [6.373, 9.893, 6.531], [4.333, 6.642, 12.186], [0.708, 4.446, 12.065], [1.383, 9.977, 11.767], [0.985, 2.749, 5.313], [1.237, 5.369, 5.439], [7.315, 0.503, 10.603], [6.233, 7.219, 6.058], [6.572, 4.59, 5.998], [0.334, 4.105, 6.01], [8.008, 9.822, 12.901], [9.645, 3.754, 19.776], [2.343, 8.125, 22.867], [0.58, 3.191, 24.682], [4.092, 7.011, 23.154], [5.838, 5.605, 22.668], [2.364, 1.394, 19.055], [8.763, 6.197, 18.58], [7.596, 0.384, 24.619], [5.892, 0.087, 20.54], [4.088, 3.195, 24.68], [0.587, 0.382, 24.625], [4.086, 1.76, 23.156], [5.879, 1.751, 19.387], [0.592, 7.008, 23.16], [9.161, 5.608, 20.519], [7.584, 3.194, 24.678], [0.49, 0.052, 16.807], [9.296, 9.208, 18.557], [0.594, 1.531, 20.982], [4.065, 6.916, 20.995], [9.335, 4.344, 24.255], [5.729, 2.464, 15.407], [5.817, 5.665, 20.518], [2.331, 0.348, 22.67], [9.336, 10.368, 20.643], [7.333, 4.32, 20.423], [7.776, 2.722, 19.405], [2.334, 4.343, 24.255], [2.262, 0.017, 20.572], [5.836, 2.876, 22.86], [2.964, 6.387, 16.662], [4.085, 5.635, 24.622], [0.582, 1.758, 23.153], [4.099, 8.443, 24.682], [5.876, 0.911, 17.059], [0.566, 6.307, 20.87], [5.837, 4.345, 24.249], [7.592, 8.444, 24.68], [5.843, 8.128, 22.859], [4.37, 8.172, 19.061], [5.504, 9.905, 18.44], [9.335, 5.604, 22.674], [2.487, 5.653, 20.492], [7.598, 6.718, 21.115], [9.345, 9.596, 24.251], [9.346, 8.126, 22.867], [4.135, 4.36, 20.845], [3.99, 1.501, 21.08], [7.771, 1.513, 21.026], [0.597, 8.441, 24.687], [3.018, 6.273, 14.462], [3.95, 2.785, 19.551], [0.682, 2.594, 19.13], [7.588, 1.76, 23.149], [5.845, 9.593, 24.25], [2.105, 3.952, 19.436], [1.301, 5.436, 16.918], [5.84, 0.351, 22.668], [7.583, 5.636, 24.627], [7.592, 7.011, 23.154], [4.089, 0.384, 24.624], [2.333, 2.872, 22.87], [9.341, 0.351, 22.664], [2.329, 5.6, 22.672], [5.635, 7.028, 14.487], [1.624, 8.64, 12.713], [4.113, 9.501, 20.617], [0.6, 9.446, 20.694], [0.586, 5.633, 24.632], [2.344, 9.594, 24.256], [5.277, 4.376, 18.698], [9.334, 2.878, 22.862], [5.906, 7.014, 19.094], [9.06, 4.17, 13.539], [7.028, 2.742, 17.492], [0.804, 4.055, 14.762], [5.976, 8.231, 15.932], [7.063, 3.166, 10.401], [0.232, 3.038, 17.21], [2.447, 9.263, 18.537], [8.181, 6.113, 16.999], [4.517, 5.962, 13.769], [0.879, 7.994, 14.213], [7.923, 0.348, 16.855], [5.851, 9.928, 15.605], [7.545, 9.523, 20.616], [5.427, 3.84, 17.09], [4.337, 0.597, 11.686], [9.406, 1.226, 18.938], [2.993, 6.584, 18.697], [9.387, 0.0, 17.59], [7.714, 7.698, 16.391], [2.064, 9.72, 16.941], [5.073, 4.3, 13.599], [1.824, 8.182, 15.9], [9.467, 4.426, 10.004], [7.082, 2.588, 13.081], [4.302, 4.905, 16.282], [4.389, 2.428, 17.475]]}, "structure_after_r2SCAN": {"cell_angstrom": [10.5, 10.5, 30.0], "elements": "Si O Si O O O O O O Si O O Si O O O Si O O O Si O O O Si O O O O O Si O Si Si Si Si Si Si O O O O O Si Si O O O Si O O Si O Si Si O O Si O Si O O O O Si O O O O O Si O O O O Hf O O O O Hf O O Hf O Hf Hf O O O O O Hf O Hf O Hf O Hf Hf Hf O Hf O Hf O Hf O Hf O O Hf O O Hf O Hf O O O O O O Hf Hf Hf Hf O O O O Hf O O O O O O O O O Hf O O O O O O Ti O O O V V Ti O O O V V O O V O V O O O O O O", "tags": "110101100111101110000000111110101111000111001001001010011001101110010001122221121222121211112112111212122211222112112211121112211222222211112212111111111111111111111111111", "positions_angstrom": [[7.938, 4.26, 9.587], [3.383, 0.08, 16.332], [9.562, 9.841, 6.6], [10.139, 9.227, 14.44], [8.583, 8.67, 5.992], [4.602, 7.836, 16.905], [9.576, 2.445, 11.686], [3.155, 3.699, 8.155], [9.185, 4.072, 5.895], [0.161, 4.757, 13.551], [9.284, 1.358, 14.037], [4.013, 10.152, 10.128], [6.953, 7.348, 9.666], [2.905, 9.26, 7.888], [2.888, 7.795, 10.184], [2.702, 0.44, 12.194], [2.831, 9.275, 9.51], [1.441, 1.63, 7.591], [7.373, 2.01, 6.074], [2.531, 6.176, 7.605], [7.741, 3.559, 6.526], [5.068, 5.57, 7.885], [2.299, 7.861, 5.664], [6.284, 1.317, 8.346], [8.774, 2.618, 13.11], [1.174, 2.947, 9.889], [10.537, 0.016, 12.214], [0.225, 6.368, 13.796], [4.748, 1.625, 13.133], [8.574, 0.166, 7.617], [7.158, 9.712, 11.572], [7.752, 3.458, 8.182], [4.079, 6.831, 10.626], [6.484, 1.7, 9.927], [0.477, 4.298, 16.308], [5.74, 2.701, 13.85], [7.122, 0.737, 7.09], [2.515, 6.272, 5.987], [0.587, 4.054, 7.61], [7.011, 5.142, 16.784], [9.598, 5.208, 16.161], [3.628, 5.399, 10.029], [2.121, 0.061, 5.686], [1.067, 1.28, 6.022], [9.503, 10.36, 13.442], [4.037, 5.784, 5.51], [10.129, 0.573, 5.687], [1.437, 9.79, 10.193], [3.575, 5.255, 8.439], [0.416, 9.106, 7.112], [5.016, 1.803, 10.636], [7.108, 8.424, 6.691], [7.409, 5.79, 9.697], [5.492, 5.781, 6.324], [1.964, 9.177, 6.561], [5.366, 7.414, 9.875], [5.6, 9.813, 12.105], [1.657, 3.068, 8.327], [7.347, 8.009, 8.25], [0.032, 3.515, 10.907], [7.539, 8.304, 10.846], [6.373, 9.893, 6.531], [4.4, 6.609, 12.185], [0.756, 4.411, 12.068], [1.465, 9.942, 11.811], [0.985, 2.749, 5.313], [1.237, 5.369, 5.439], [7.355, 0.485, 10.581], [6.233, 7.219, 6.058], [6.572, 4.59, 5.998], [0.334, 4.105, 6.01], [8.098, 9.807, 12.873], [9.808, 3.722, 19.821], [2.501, 8.093, 22.905], [0.738, 3.16, 24.72], [4.25, 6.979, 23.192], [5.995, 5.573, 22.706], [2.525, 1.377, 19.084], [8.906, 6.139, 18.606], [7.754, 0.353, 24.657], [6.048, 0.072, 20.58], [4.246, 3.164, 24.718], [0.744, 0.351, 24.663], [4.243, 1.728, 23.193], [6.032, 1.752, 19.463], [0.75, 6.977, 23.198], [9.329, 5.57, 20.564], [7.741, 3.162, 24.716], [0.64, 0.042, 16.814], [9.464, 9.179, 18.573], [0.743, 1.504, 21.005], [4.223, 6.898, 21.021], [9.492, 4.312, 24.293], [5.86, 2.424, 15.422], [5.99, 5.669, 20.553], [2.488, 0.316, 22.708], [9.498, 10.354, 20.681], [7.49, 4.302, 20.454], [7.931, 2.7, 19.451], [2.492, 4.311, 24.293], [2.416, 0.006, 20.611], [5.993, 2.844, 22.898], [3.152, 6.34, 16.682], [4.242, 5.603, 24.659], [0.74, 1.726, 23.191], [4.256, 8.412, 24.72], [6.025, 0.859, 17.053], [0.727, 6.28, 20.91], [5.995, 4.313, 24.287], [7.749, 8.412, 24.718], [6.0, 8.096, 22.896], [4.513, 8.154, 19.081], [5.645, 9.908, 18.458], [9.493, 5.572, 22.712], [2.648, 5.63, 20.519], [7.763, 6.693, 21.142], [9.503, 9.564, 24.289], [9.503, 8.094, 22.905], [4.3, 4.346, 20.855], [4.132, 1.488, 21.119], [7.936, 1.498, 21.064], [0.754, 8.409, 24.725], [3.17, 6.204, 14.485], [4.108, 2.758, 19.586], [0.84, 2.57, 19.152], [7.745, 1.728, 23.187], [6.002, 9.561, 24.288], [2.246, 3.93, 19.481], [1.533, 5.328, 16.92], [5.997, 0.32, 22.706], [7.741, 5.605, 24.665], [7.749, 6.979, 23.192], [4.246, 0.353, 24.662], [2.491, 2.84, 22.908], [9.498, 0.319, 22.702], [2.486, 5.568, 22.71], [5.779, 6.979, 14.467], [1.706, 8.608, 12.753], [4.261, 9.489, 20.636], [0.761, 9.431, 20.717], [0.744, 5.601, 24.67], [2.501, 9.562, 24.294], [5.461, 4.362, 18.722], [9.492, 2.846, 22.9], [6.052, 7.007, 19.107], [9.153, 4.122, 13.595], [7.174, 2.688, 17.525], [0.929, 3.994, 14.758], [6.129, 8.177, 15.939], [7.084, 3.15, 10.404], [0.356, 2.998, 17.229], [2.593, 9.251, 18.516], [8.351, 6.083, 17.021], [4.649, 5.924, 13.766], [0.944, 7.965, 14.254], [8.065, 0.296, 16.882], [6.018, 9.87, 15.609], [7.705, 9.519, 20.637], [5.61, 3.79, 17.136], [4.402, 0.568, 11.715], [9.549, 1.197, 18.953], [3.14, 6.566, 18.715], [9.538, -0.028, 17.612], [7.87, 7.665, 16.414], [2.2, 9.678, 16.922], [5.183, 4.255, 13.596], [1.933, 8.129, 15.897], [9.481, 4.388, 10.03], [7.167, 2.547, 13.08], [4.509, 4.892, 16.316], [4.549, 2.39, 17.509]]}, "run_times": ["melt and quench of 2 cells with the learned potential PET-MAD, 64 runs (171 atoms): 2,806 to 5,474 s each on 4 vCPUs (AMD EPYC, Intel Xeon).", "r²SCAN relaxation, 127 runs (171 atoms): 115 to 875 s each on 16 vCPUs (AMD EPYC, Intel Xeon).", "HSE06 single point, 4 runs (171 atoms): 516 to 1,240 s each on 16 vCPUs (AMD EPYC, Intel Xeon)."]}